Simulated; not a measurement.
{"formula": "Rb2Np3HfO12", "space_group": "R-3m", "property": "relaxed structure and formation energy", "method": {"name": "r²SCAN+U (U = 1 eV on Np)", "program": "dft", "known_error": "On 18 oxides and halides of Np and Pu in our tests, each left out of the fit of its elements' energies, it missed measured formation enthalpies by 0.04 eV per atom on average, but, partly against estimated enthalpies, it put some halides 0.05 to 0.27 too low."}, "notes": ["A learned potential took the relaxation's first steps, and DFT finished it. No distortion of lower symmetry was looked for, except any that an order of spins or orbitals brings, so the crystal may be unstable against one.", "The values with spin–orbit coupling rest on a further run, with no atom moved and the spins started along c. All the others leave it out.", "The hull is built from a list of measured and predicted phases of these elements, in the same method. Most of those were relaxed by a learned potential and then loosely by DFT, which in a few left the potential's cell as it was.", "The energies of the metals with a U, and of O₂, F₂ and Cl₂, each have a shift that is fitted to measured formation enthalpies.", "A label such as O1 counts that element's sites, in the structure's order.", "The formation energy is relative to bcc Rb, Np's fitted energy, hcp Hf and O₂'s fitted energy.", "Our list of phases has no other structure of this formula, so none was compared.", "The moments on neptunium are the spins alone, without the orbital moment, which opposes the spin and is usually as large or larger. The real moments on neptunium, and their order, may be quite different, or they may vanish.", "Neptunium has no stable isotope, so this crystal is radioactive.", "Its gap is called direct or indirect in the zone of the magnetic cell, which is twice as large as the crystal's primitive cell and folds its bands.", "The formation energy isn't corrected for spin–orbit coupling.", "In our tests on NpO₂ and PuO₂, the gap in r²SCAN+U was 0.9 to 1.4 eV too narrow (against the measured gaps in McCleskey et al., J. Appl. Phys. 113, 013515, 2013).", "With spin–orbit coupling a gap in r²SCAN+U is usually too narrow, so it needn't be nearer the real one than the gap without.", "r²SCAN+U can choose the wrong magnetic order, or give one to a crystal that really has none."], "caution": "Some of these results are doubtful; see the notes after them.", "values": {"formation_energy_eV_per_atom": -2.954, "energy_above_hull_meV_per_atom": 41, "band_gap_eV": 2.34, "gap_is_direct": true, "least_direct_gap_eV": 2.34, "density_g_per_cm3": 6.4, "volume_Å3_per_atom": 18.05, "magnetic_order": "antiferromagnetic", "kind_of_order_is_decided_in_this_method": false, "net_moment_μB_per_formula_unit": 0.0, "band_gap_with_spin_orbit_eV": 1.82, "dimensions_of_bonding": 3, "is_polar": false, "nearest_neighbours_Å": {"Np–O": 1.98, "Hf–O": 2.07, "Rb–O": 3.36}, "neighbours": {"Rb": "18 O at 3.36 to 3.98 Å", "Np": "6 O (2 at 1.98 and 4 at 2.10 Å) [NpO₆ octahedron]", "Hf": "6 O at 2.07 Å [HfO₆ octahedron]", "O1": "1 Np at 1.98 Å, 1 Hf at 2.07 Å and 1 Rb at 3.37 Å", "O2": "2 Np at 2.10 Å (138° apart) and 3 Rb (1 at 3.36, 1 at 3.77 and 1 at 3.93 Å)"}, "shortest_distances_of_other_pairs_Å": {"Np–Hf": 3.8, "Np–Np": 3.92}, "lowest_mixture_of_other_formulas": [{"formula": "Rb2Np2O7", "space_group": "Imma", "share_of_atoms": 0.611, "formation_energy_eV_per_atom": -2.801, "structure_is_by_analogy": true}, {"formula": "NpO3", "space_group": "I4/mcm", "share_of_atoms": 0.222, "formation_energy_eV_per_atom": -2.846, "structure_is_by_analogy": true}, {"formula": "HfO2", "space_group": "P2_1/c", "share_of_atoms": 0.167, "formation_energy_eV_per_atom": -3.9, "structure_is_from": "the Materials Project"}], "energy_above_that_mixture_meV_per_atom": 41}, "structure": {"cell": {"a": 7.834, "c": 18.335}, "sites": [["Rb", "6c", 0, 0, 0.3728], ["Np", "9d", 0.5, 0, 0.5], ["Hf", "3a", 0, 0, 0], ["O", "18h", 0.1269, 0.8731, 0.9373], ["O", "18h", 0.1283, 0.8717, 0.1906]], "relaxed_in": "r²SCAN+U (U = 1 eV on Np)", "before_relaxation": {"source": "a calculated one from the Alexandria database", "space_group": "R-3m", "cell": {"a": 7.88, "c": 18.507}, "sites": [["Rb", "6c", 0, 0, 0.3733], ["Np", "9d", 0.5, 0, 0.5], ["Hf", "3a", 0, 0, 0], ["O", "18h", 0.1266, 0.8734, 0.9373], ["O", "18h", 0.1283, 0.8717, 0.1903]]}}, "notes_on_the_results": {"notes": ["Through its 6 O, Np shares corners with 4 Np (Np–O–Np 138°) and 2 Hf. Through its 6 O, Hf shares corners with 6 Np. That count leaves out Rb.", "The magnetic order is undecided, since the lowest states are too close to rank with confidence.", "Occupations of the f shells' natural orbitals, out of 1 for each spin, with U = 1 eV on Np: Np, majority 1.00, 0.43, 0.33, 0.32, 0.15, 0.14, 0.12 and minority 0.32, 0.23 × 2, 0.14, 0.13, 0.11, 0.00. These 5f orbitals are found without spin–orbit coupling, which would mix them, so the real states are combinations of them.", "The electrons with a U may settle in several states, and this is the lowest that a search found in this cell.", "Its band edges weren't searched for again with spin–orbit coupling, so its gap with that may be too wide."]}, "run_times": {"relaxation_and_ground_state": ["The learned potential PET-OMat, first guess at the structure, which DFT may not use (18 atoms): 9 s on 4 vCPUs (AMD EPYC).", "r²SCAN+U single point, 7 runs (18 atoms): from 26 s (3×3×3 k-mesh, spin-polarised) to 79 s (4×4×4 k-mesh, spin-polarised, light settings) on 4 vCPUs (Intel Xeon), summing to 6.0 min.", "r²SCAN+U single point, 11 runs (spin-polarised): from 18 s (18 atoms, 3×3×3 k-mesh) to 2.5 min (36 atoms, 32 k-points, light settings) on 16 vCPUs (Intel Xeon), summing to 11 min.", "r²SCAN+U search for the lowest filling of the orbitals, 2 runs (spin-polarised, light settings): 44 s (36 atoms, 4 k-points) and 3.2 min (18 atoms, 2×2×2 k-mesh) on 4 vCPUs (Intel Xeon).", "r²SCAN+U relaxation (18 atoms, 3×3×3 k-mesh, spin-polarised, 5 steps): 35 s on 16 vCPUs (Intel Xeon).", "r²SCAN+U single point with band energies, 4 runs (36 atoms, spin-polarised): from 81 s (16 k-points, bands at 11 k-points) to 4.6 min (64 k-points, bands at 55 k-points) on 16 vCPUs (Intel Xeon), summing to 11 min.", "r²SCAN+U+SOC single point with band energies (36 atoms, 16 k-points, bands at 11 k-points): 11 min on 16 vCPUs (Intel Xeon).", "Together these used 9.5 vCPU-hours."]}}